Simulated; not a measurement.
{"formula": "TlAuS2", "space_group": "P4/mbm", "property": "band gap", "method": {"name": "HSE06, without phonons or spin–orbit coupling, but for the values that name the coupling", "program": "dft", "known_error": "In our tests on 27 semiconductors to which it gave under 1 eV, HSE06 missed the measured gap by 0.2 eV on average."}, "notes": ["HSE06's band edges were sought on its k-mesh, at points where the ground state's bands lie at or near their edges, and where its own levels pointed to a narrower gap. So a place that symmetry doesn't fix is usually taken from those bands, and is only rough.", "The change that spin–orbit coupling makes to the gap is from HSE06 made self-consistent with it.", "In our tests on 16 gaps under 4 eV, HSE06 with the coupling was 0.2 eV narrower than measured on average, and it can be 1 eV narrower in an ionic crystal.", "Coordinates of k are in the reciprocal axes of the conventional cell."], "caution": "The crystal's structure or ground state is in some doubt; see the notes after the results.", "values": {"band_gap_eV": 0.36, "gap_type": "indirect", "valence_top_at": "Γ", "conduction_bottom_at": "near k = (0, 0, 0.22)", "least_direct_gap_eV": 1.1, "least_direct_gap_at": "near k = (0, 0, 0.17)", "band_gap_with_spin_orbit_eV": 0.3, "least_direct_gap_with_spin_orbit_eV": 1.05}, "structure": {"cell": {"a": 7.451, "c": 3.491}, "sites": [["Tl", "2a", 0, 0, 0], ["Au", "2d", 0, 0.5, 0], ["S", "4h", 0.1512, 0.6512, 0.5]], "relaxed_in": "r²SCAN+rVV10", "starting_structure": "a calculated one, made by putting other elements into a structure from the Materials Project or the Crystallography Open Database and relaxing it with the learned potential PET-OMat"}, "ground_state": {"method": "r²SCAN+rVV10", "program": "dft", "energy_above_hull_meV_per_atom": 10, "band_gap_eV": 0.0, "band_gap_with_spin_orbit_eV": 0.0, "magnetic_order": "none"}, "notes_on_the_results": {"notes": ["The remaining notes are on the crystal's structure and ground state.", "The ground state's bands, in r²SCAN+rVV10, touch or overlap only slightly, and that functional can close a real gap."]}, "run_times": {"this_property": ["HSE06 single point with band energies, 2 runs (8 atoms, bands at 3 k-points): 17 s (64 k-points) and 30 s (108 k-points) on 16 vCPUs (Intel Xeon).", "HSE06+SOC single point with band energies (8 atoms, 64 k-points, bands at 2 k-points): 3.0 min on 16 vCPUs (Intel Xeon).", "Together these used 61 vCPU-minutes."]}}